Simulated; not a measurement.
{"formula": "CuScSnTe3", "space_group": "Pnma", "property": "band gap", "method": {"name": "HSE06, without phonons or spin–orbit coupling, but for the values that name the coupling", "program": "dft", "known_error": "In our tests on 80 compounds of Cu or Ag, HSE06 missed the measured gap by 0.35 eV on average, and was usually too narrow."}, "notes": ["The change that spin–orbit coupling makes to the gap is from HSE06 made self-consistent with it.", "HSE06's band edges weren't searched for again with the coupling, so its gap with that may really be narrower.", "Coordinates of k are in the reciprocal axes of the conventional cell."], "caution": "The crystal's structure or ground state is in some doubt; see the notes after the results.", "values": {"band_gap_eV": 0.86, "gap_type": "indirect", "valence_top_at": "Γ", "conduction_bottom_at": "zone-boundary point k = (0, 0.5, 0.5)", "least_direct_gap_eV": 1.34, "least_direct_gap_at": "Γ", "band_gap_with_spin_orbit_eV": 0.62, "least_direct_gap_with_spin_orbit_eV": 1.12}, "structure": {"cell": {"a": 10.769, "b": 4.163, "c": 14.143}, "sites": [["Cu", "4c", 0.2445, 0.25, 0.2237], ["Sc", "4c", 0.0275, 0.25, 0.7413], ["Sn", "4c", 0.288, 0.25, 0.5041], ["Te", "4c", 0.0425, 0.25, 0.1157], ["Te", "4c", 0.27, 0.25, 0.8343], ["Te", "4c", 0.4208, 0.25, 0.104]], "relaxed_in": "r²SCAN+rVV10", "starting_structure": "a calculated one from the Open Quantum Materials Database"}, "ground_state": {"method": "r²SCAN+rVV10", "program": "dft", "energy_above_hull_meV_per_atom": 43, "band_gap_eV": 0.46, "band_gap_with_spin_orbit_eV": 0.29, "magnetic_order": "none"}, "notes_on_the_results": {"notes": ["The remaining notes are on the crystal's structure and ground state.", "The ground state's band edges weren't searched for again with spin–orbit coupling, so its gap with that may be too wide."]}, "run_times": {"this_property": ["HSE06 single point with band energies (24 atoms, 24 k-points, bands at 8 k-points): 90 s on 32 vCPUs (Intel Xeon).", "HSE06 single point with band energies (24 atoms, 6 k-points, bands at 1 k-point): 15 s on 16 vCPUs (AMD EPYC).", "HSE06 single point (24 atoms, 24 k-points): 81 s on 32 vCPUs (Intel Xeon).", "HSE06+SOC single point with band energies (24 atoms, 6 k-points, bands at 1 k-point): 3.0 min on 32 vCPUs (Intel Xeon).", "Together these used 3.2 vCPU-hours."]}}